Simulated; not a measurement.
{"formula": "Sr3Ti5O12", "space_group": "C2/c", "property": "Bader charges", "method": {"name": "r²SCAN+U (U = 1.4 eV on Ti), with Bader's analysis of the density", "program": "our DFT code", "known_error": "In our tests on over 100 crystals, our DFT code's and VASP's mean charges of an element differed by 0.01 e in the median, and by about 0.3 e at most, in perchlorates, where our DFT code's match a calculation with all the electrons."}, "notes": ["Sites are numbered by element in the order of the structure's list, and are given only where an element's atoms differ by 0.05 e or more.", "A Bader charge is not an oxidation state: in a salt it's usually smaller, and in an alloy it also counts how the atoms share the space.", "Our own script averages the atoms' charges, and gives any maximum of the density on a bond between two like atoms of a non-metal or metalloid to those atoms.", "The remaining notes are on the crystal's structure and ground state.", "r²SCAN+U can choose the wrong magnetic order, or give one to a crystal that really has none.", "A U can give moments to a compound with one d electron that really has none, as it does the metal SrVO₃, and VO₂, whose ions really pair.", "With a U, an order of the d orbitals can distort a crystal far more than it really does."], "caution": "The crystal's structure or ground state is in some doubt; see the notes after the results.", "structure": {"cell": {"a": 12.89, "b": 18.274, "c": 11.15, "beta": 125.16}, "sites": [["Sr", "4e", 0, 0.1251, 0.25], ["Sr", "4e", 0, 0.6257, 0.25], ["Sr", "8f", 0.0619, 0.3129, 0.1245], ["Sr", "8f", 0.1862, 0.0627, 0.8742], ["Ti", "4a", 0, 0, 0], ["Ti", "4b", 0, 0.5, 0], ["Ti", "4c", 0.25, 0.25, 0], ["Ti", "4d", 0.25, 0.25, 0.5], ["Ti", "8f", 0.0639, 0.1877, 0.6249], ["Ti", "8f", 0.1877, 0.4384, 0.3736], ["Ti", "8f", 0.2494, 0.1258, 0.2487], ["O", "8f", 0.0098, 0.094, 0.613], ["O", "8f", 0.0561, 0.2552, 0.916], ["O", "8f", 0.0892, 0.4009, 0.605], ["O", "8f", 0.0981, 0.21, 0.4883], ["O", "8f", 0.1105, 0.4939, 0.9166], ["O", "8f", 0.1356, 0.0519, 0.1979], ["O", "8f", 0.1361, 0.4443, 0.1809], ["O", "8f", 0.1428, 0.0408, 0.4911], ["O", "8f", 0.1467, 0.3449, 0.3856], ["O", "8f", 0.1858, 0.1985, 0.3002], ["O", "8f", 0.205, 0.192, 0.8129], ["O", "8f", 0.2343, 0.3459, 0.8996]], "relaxed_in": "r²SCAN+U (U = 1.4 eV on Ti)", "starting_structure": "a calculated one from the Alexandria database"}, "values": {"mean_charges_e": {"Sr": 1.62, "Ti": 2.19, "O": -1.32}, "charges_of_unlike_sites_e": {"Ti1": 2.11, "Ti2": 2.11, "Ti3": 2.11, "Ti4": 2.11, "Ti5": 2.24, "Ti6": 2.25, "Ti7": 2.24}, "mean_basin_volumes_Å3": {"Sr": 16.0, "Ti": 8.3, "O": 14.9}}, "ground_state": {"method": "r²SCAN+U", "program": "our DFT code", "energy_above_hull_meV_per_atom": 31, "magnetic_order": "antiferromagnetic", "kind_of_order_is_decided_in_this_method": false}, "notes_on_the_results": {"notes": ["The remaining notes are on the crystal's structure and ground state.", "The crystal's structure is within 0.1 Å of space group Ia-3d.", "The crystal's relaxation began in space group Ia-3d with 80 atoms in the primitive cell, and didn't keep that symmetry.", "The magnetic order is undecided, since the lowest states are too close to rank with confidence."]}, "run_times": {"this_property": ["Our DFT code, r²SCAN+U single point with Bader charges (80 atoms, 36 k-points, spin-polarised): 17 min on 16 vCPUs (Intel Xeon)."]}}